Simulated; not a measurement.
{"formula": "Nb4AlC2S", "space_group": "P-6m2", "property": "electric field gradients and quadrupole couplings", "method": {"name": "r²SCAN", "program": "dft", "known_error": "In our tests on 74 crystals, 83 quadrupole couplings of various elements lay typically 10% from the measured ones, and within 25% four times in five, though small ones can be far off."}, "notes": ["The gradients are for atoms at rest. Vzz is the tensor's principal value of largest size. A coupling is the size of eQVzz/h, for the isotope's tabulated quadrupole moment Q (Stone, IAEA, INDC(NDS)-0833, 2021). A site's number counts its element's sites in the structure's order.", "At Nb1, Nb2, C and S, a coarser mesh of k-points may change the gradient by up to a quarter, or by 0.04 × 10²¹ V/m² where it is small."], "structure": {"cell": {"a": 3.21, "c": 12.727}, "sites": [["Nb", "2g", 0, 0, 0.3583], ["Nb", "2h", "1/3", "2/3", 0.1741], ["Al", "1a", 0, 0, 0], ["C", "2i", "2/3", "1/3", 0.2646], ["S", "1d", "1/3", "2/3", 0.5]], "relaxed_in": "r²SCAN", "starting_structure": "a calculated one from the Open Quantum Materials Database"}, "values": {"sites": {"Nb1": {"Vzz_1e21_V_per_m2": 1.42, "asymmetry": 0.0, "isotope": "93Nb", "quadrupole_coupling_size_MHz": 11.0, "highest_NQR_line_MHz": 1.83}, "Nb2": {"Vzz_1e21_V_per_m2": 2.93, "asymmetry": 0.0, "isotope": "93Nb", "quadrupole_coupling_size_MHz": 22.7, "highest_NQR_line_MHz": 3.78}, "Al": {"Vzz_1e21_V_per_m2": -4.51, "asymmetry": 0.0, "Vzz_axis": "along c", "isotope": "27Al", "quadrupole_coupling_size_MHz": 16.0, "highest_NQR_line_MHz": 4.8}, "C": {"Vzz_1e21_V_per_m2": 0.31, "asymmetry": 0.0}, "S": {"Vzz_1e21_V_per_m2": 4.01, "asymmetry": 0.0, "isotope": "33S", "quadrupole_coupling_size_MHz": 6.72, "highest_NQR_line_MHz": 3.36}}}, "ground_state": {"method": "r²SCAN", "program": "dft", "energy_above_hull_meV_per_atom": 30, "magnetic_order": "none"}, "notes_on_the_results": {"notes": ["By Löwdin's projections, Al's p orbital along the axis of Vzz holds 0.96 electrons, and the two across it 0.64 each on average. These counts move charge from anions to cations, so they compare only between sites with like neighbours, and to about 0.03 electron. In our tests such counts followed large changes of a gradient, but not always those of about 10%."]}, "run_times": {"this_property": ["r²SCAN single point with electric field gradients (8 atoms, 4,375 k-points): 11 s on 16 vCPUs (AMD EPYC).", "r²SCAN single point with electric field gradients (8 atoms, 2,000 k-points): 21 s on 4 vCPUs (AMD EPYC).", "r²SCAN single point (8 atoms, 900 k-points): 19 s on 4 vCPUs (AMD EPYC).", "Together these used 5.6 vCPU-minutes."]}}